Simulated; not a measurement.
{"formula": "CaSc4Au5", "space_group": "P4/mmm", "property": "relaxed structure and formation energy", "method": {"name": "r²SCAN", "program": "our DFT code", "known_error": "On alloys and other crystals with few anions or none in our tests, it missed measured formation enthalpies by 0.05 eV per atom and volumes by 1.5% on average. Its competing phases and elements may have used any of our builds. Put on one zero, their energies agreed within 0.13 meV per atom in nine of ten, but about one magnetic run in fifty ended in another state."}, "notes": ["A learned potential took the relaxation's first steps, and DFT finished it. No distortion of lower symmetry was looked for, except any that an order of spins or orbitals brings, so the crystal may be unstable against one.", "The values with spin–orbit coupling rest on a further run, with no atom moved. All the others leave it out. In our tests on six compounds, our DFT code and VASP differed by 0.01 eV per atom on average in the coupling's effect on the formation energy.", "The hull is built from a list of measured and predicted phases of these elements, in the same method. Most of those were relaxed by a learned potential and then loosely by DFT, which in a few left the potential's cell as it was.", "In our tests the cohesive energies of 22 transition metals missed by 0.4 eV per atom on average, and a compound carries its elements' errors in proportion.", "The states at the Fermi level are averaged over about 0.1 eV.", "A label such as Sc1 counts that element's sites, in the structure's order.", "The formation energy is relative to fcc Ca, hcp Sc (ferromagnetic in r²SCAN, unlike the real metal; the moments lower that metal by about 40 meV per Sc atom) and fcc Au.", "Our list of phases has no other structure of this formula, so none was compared."], "structure": {"cell": {"a": 3.42, "c": 17.208}, "sites": [["Ca", "1a", 0, 0, 0], ["Sc", "2g", 0, 0, 0.2078], ["Sc", "2g", 0, 0, 0.4028], ["Au", "1d", 0.5, 0.5, 0.5], ["Au", "2h", 0.5, 0.5, 0.1204], ["Au", "2h", 0.5, 0.5, 0.3064]], "relaxed_in": "r²SCAN", "before_relaxation": {"source": "a calculated one from the Alexandria database", "space_group": "P4/mmm", "cell": {"a": 3.436, "c": 17.365}, "sites": [["Ca", "1a", 0, 0, 0], ["Sc", "2g", 0, 0, 0.2074], ["Sc", "2g", 0, 0, 0.4027], ["Au", "1d", 0.5, 0.5, 0.5], ["Au", "2h", 0.5, 0.5, 0.1195], ["Au", "2h", 0.5, 0.5, 0.306]]}}, "values": {"formation_energy_eV_per_atom": -0.851, "energy_above_hull_meV_per_atom": 8, "cohesive_energy_eV_per_atom": 4.38, "band_gap_eV": 0.0, "states_at_fermi_level_per_eV_per_atom": 0.56, "unenhanced_sommerfeld_coefficient_mJ_per_K2_per_mol_of_atoms": 1.32, "density_g_per_cm3": 9.94, "volume_Å3_per_atom": 20.13, "magnetic_order": "none", "formation_energy_with_spin_orbit_eV_per_atom": -0.882, "band_gap_with_spin_orbit_eV": 0.0, "states_at_fermi_level_with_spin_orbit_per_eV_per_atom": 0.55, "dimensions_of_bonding": 3, "is_polar": false, "nearest_neighbours_Å": {"Sc–Au": 2.85, "Ca–Au": 3.19}, "neighbours": {"Ca": "8 Au at 3.19 Å, 4 Ca at 3.42 Å and 2 Sc at 3.58 Å", "Sc1": "8 Au (4 at 2.85 and 4 at 2.95 Å), 5 Sc (1 at 3.36 and 4 at 3.42 Å) and 1 Ca at 3.58 Å", "Sc2": "8 Au (4 at 2.93 and 4 at 2.94 Å) and 6 Sc (1 at 3.35, 1 at 3.36 and 4 at 3.42 Å)", "Au1": "8 Sc at 2.94 Å and 6 Au (2 at 3.33 and 4 at 3.42 Å)", "Au2": "4 Sc at 2.85 Å, 4 Ca at 3.19 Å and 5 Au (1 at 3.20 and 4 at 3.42 Å)", "Au3": "8 Sc (4 at 2.93 and 4 at 2.95 Å) and 6 Au (1 at 3.20, 1 at 3.33 and 4 at 3.42 Å)"}, "lowest_mixture_of_other_formulas": [{"formula": "ScAu", "space_group": "Cmcm", "share_of_atoms": 0.8, "formation_energy_eV_per_atom": -0.86, "structure_is_by_analogy": true}, {"formula": "CaAu", "space_group": "P2_1/m", "share_of_atoms": 0.2, "formation_energy_eV_per_atom": -0.853, "structure_is_by_analogy": true}], "energy_above_that_mixture_meV_per_atom": 8}, "notes_on_the_results": {"notes": ["The ScAu in the mixture lies 5 meV per atom below a measured form, which is in space group Pm-3m (COD 1510291).", "The relaxed crystal is itself among the listed phases, one from Alexandria.", "No lower state came from starting with parallel or opposed spins."]}, "run_times": {"relaxation_and_ground_state": ["The learned potential PET-MAD, first guess at the structure, which DFT may not use (10 atoms): 16 s on 4 vCPUs (Intel Xeon).", "Our DFT code, r²SCAN single point, 12 runs: from 12 s (10 atoms, 50 k-points, spin-polarised) to 44 s (10 atoms, 162 k-points, spin-polarised, light settings) on 4 vCPUs (Intel Xeon), summing to 4.7 min.", "Our DFT code, r²SCAN relaxation (10 atoms, 256 k-points, 4 steps): 16 s on 4 vCPUs (Intel Xeon 6975P-C).", "Our DFT code, r²SCAN single point with band energies (10 atoms, 256 k-points, bands at 126 k-points): 14 s on 4 vCPUs (Intel Xeon 6975P-C).", "Our DFT code, r²SCAN single point with density of states (10 atoms, 98 k-points, 784-point k-mesh for the density of states): 25 s on 4 vCPUs (Intel Xeon Platinum 8488C).", "Our DFT code, r²SCAN+SOC single point with density of states (10 atoms, 98 k-points, 784-point k-mesh for the density of states): 58 s on 4 vCPUs (Intel Xeon 6975P-C).", "Together these used 27 vCPU-minutes."]}}